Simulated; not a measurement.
{"formula": "B2S2O9", "space_group": "C2", "property": "large polarons", "method": {"name": "r²SCAN+rVV10, by Fröhlich's model and Feynman's solution of it, from the band masses, the Born charges and the vibrations at Γ, with the response to a field in r²SCAN", "program": "dft", "known_error": "In our tests on six simple semiconductors and halides, the electrons' coupling lay within 20% of the value that follows from measurements in five (listed by Devreese, arXiv:cond-mat/0004497) and was half of it in CuCl (whose measured phonon we took from memory), and holes, edges of d or f bands and compounds of Pb, Bi or Po weren't tested."}, "notes": ["Masses are in electron masses, at the polar phonons' energy from each band edge, and α is the Fröhlich coupling. The model leaves out short-range forces, which can trap a carrier whatever its α.", "Here k is in the reciprocal vectors of the cell that is given.", "The remaining notes are on the crystal's structure and ground state.", "The gap in r²SCAN+rVV10 is typically 20 to 30% too narrow, by our tests."], "values": {"electron_frohlich_coupling": 1.58, "electron_polaron_binding_meV": 197, "electron_polaron_mass_m_e": 0.88, "hole_frohlich_coupling": 3.83, "hole_polaron_binding_meV": null, "hole_polaron_mass_m_e": null, "mean_longitudinal_polar_phonon_meV": 122}, "structure": {"cell": {"a": 7.769, "b": 4.151, "c": 8.459, "beta": 95.16}, "sites": [["B", "4c", 0.0019, 0, 0.8536], ["S", "4c", 0.1679, 0.4986, 0.7291], ["O", "2a", 0, 0.8552, 0], ["O", "4c", 0.0361, 0.7659, 0.7253], ["O", "4c", 0.1321, 0.2671, 0.8615], ["O", "4c", 0.166, 0.1614, 0.208], ["O", "4c", 0.1685, 0.3501, 0.5798]], "relaxed_in": "r²SCAN+rVV10", "starting_structure": "a calculated one from the Materials Project"}, "ground_state": {"method": "r²SCAN+rVV10", "program": "dft", "energy_above_hull_meV_per_atom": 0, "magnetic_order": "none"}, "notes_on_the_results": {"notes": ["ε∞ is 2.59 and ε₀ is 5.02, and 1/ε∞ − 1/ε₀, as a mean over directions, is 0.182. The longitudinal polar modes that screen most lie between 80 and 171 meV.", "Electrons, at Γ: the conductivity mass is 0.65, and α uses ⟨√m⟩² = 0.65. Summed over the polar modes, α is 1.58, and with a mean phonon of 122 meV the length √(ħ/2mω) is 6.9 Å. The polaron is bound by 197 meV, and its mass is 0.88.", "Holes, at a point near k = (1, 0.31, 0): the conductivity mass is 3.4, and α uses ⟨√m⟩² = 3.7. Summed over the polar modes, α is 3.83, and with a mean phonon of 122 meV the length √(ħ/2mω) is 2.9 Å. The polaron is bound by 493 meV, and its mass is 8.6. The polaron's binding and mass count as no value, and α is rough, since the length is too short for a model that treats the crystal as a continuum. Another valley, 0.07 eV further from the gap, is left out."]}, "run_times": {"this_property": ["r²SCAN+rVV10 finite-difference Γ-point phonons with their ground state (13 atoms, 72 k-points): 4.7 min on 16 vCPUs (AMD EPYC).", "r²SCAN DFPT permittivity and Born charges with their ground state (13 atoms, 72 k-points): 33 s on 16 vCPUs (AMD EPYC).", "r²SCAN+rVV10 single point with band energies, 2 runs (13 atoms, 72 k-points): 9 s (bands at 105 k-points) and 12 s (bands at 197 k-points) on 16 vCPUs (AMD EPYC).", "r²SCAN+rVV10 single point with band energies, 3 runs (13 atoms, 72 k-points, bands at 15 k-points): 8 to 11 s each on 4 vCPUs (AMD EPYC), summing to 28 s.", "Together these used 92 vCPU-minutes."]}}